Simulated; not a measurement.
{"formula": "FeCoPd6", "space_group": "P4/mmm", "property": "magnetic moments under pressure", "method": {"name": "r²SCAN, from cells of slightly less and more volume with the shape and atoms relaxed, at 0 K", "program": "dft", "known_error": "In our tests of r²SCAN on three strongly magnetic metals, the net moment's fall with pressure was within 12% of the measured one in two of them, but three times too small in YFe₂, and in 29 crystals whose d ln m/d ln V was 1 or more, another meta-GGA found no magnetic order in half, and typically differed by a factor of two in the rest."}, "notes": ["The remaining notes are on the crystal's structure and ground state.", "r²SCAN puts the magnetic metals Cr, Fe and Co too low in energy beside many of their compounds, so one that has been made can seem unstable, most of all where that element is among its competing phases.", "r²SCAN can give a metal moments that are too large, or that the real one lacks, and can choose the wrong order."], "values": {"log_moment_slope_with_log_volume": 0.11, "hydrostatic_bulk_modulus_GPa": 182}, "structure": {"cell": {"a": 3.839, "c": 7.778}, "sites": [["Fe", "1a", 0, 0, 0], ["Co", "1b", 0, 0, 0.5], ["Pd", "1c", 0.5, 0.5, 0], ["Pd", "1d", 0.5, 0.5, 0.5], ["Pd", "4i", 0, 0.5, 0.2487]], "relaxed_in": "r²SCAN", "starting_structure": "a calculated one from the Alexandria database"}, "ground_state": {"method": "r²SCAN", "program": "dft", "energy_above_hull_meV_per_atom": 36, "magnetic_order": "ferromagnetic"}, "notes_on_the_results": {"notes": ["With 2% less and more volume (steps of 0.02 in ln V), and the shape and atoms relaxed, in the same magnetic order, the pressure changes by +3.83 and −3.45 GPa, which is a bulk modulus of 182 GPa. Each 1% of volume changes a by 0.33% and c by 0.34%.", "The integral of the spin density's size, which is 1.07 μB per atom, changes by −0.23% when squeezed and by +0.19% when stretched, so d ln m/d ln V is 0.11. The net moment changes by −0.010 and +0.007 μB per formula unit."]}, "run_times": {"this_property": ["r²SCAN relaxation in a fixed cell, 5 runs (8 atoms, 810 k-points, spin-polarised): from 18 s (3 steps) to 30 s (2 steps) on 16 vCPUs (Intel Xeon), summing to 2.2 min."]}}